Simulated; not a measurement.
{"step": "MoCl4* + SiI3* → MoCl3* + SiClI3*", "face": "Mo₅Si₃(110)", "about": "Part of a network of reactions for the thermal atomic layer deposition of Mo5Si3 on itself. The slab was cut from the crystal at rev-vdW-DF2's lattice (a = 9.661, c = 4.905 Å), and is 6.8 Å thick, with its lowest 39% of atoms held and Si outermost. In rev-vdW-DF2 it had the lowest surface energy of 18 endings of 3 low-index faces that aren't polar, each in its smallest cell, at chemical potentials midway between those of the film's equilibria with its two neighbouring solids. In rev-vdW-DF2's tests of this slab with Cl, CO and an adatom, a finer k-mesh than the energies' moved an energy of adsorption by up to 0.01 eV (0.7%), a wider cell (where the site was the same) by 0.010 eV (0.5%), and more held layers by 0.11 eV (5.8%), where the percentages are of those energies' mean size.", "method": "Plane-wave PAW DFT in our DFT code. rev-vdW-DF2 made the structures and vibrations, from starts that learned potentials proposed, and r²SCAN+rVV10, optB88-vdW and RPBE are single points on those structures. optB88-vdW is close kin to rev-vdW-DF2, so their agreement shows little, and RPBE has no dispersion, so it binds large fragments too weakly. A star marks what is adsorbed. Each fragment is alone in its cell on a clean face, where a film that grows is crowded and rough. Energies are electronic, with no zero-point energy unless they say so. The slab is Mo50Si40, with its lowest 35 atoms held, in a cell of 1.68 nm² by 25 Å, with a dipole correction. Its k-mesh is 2×2 shifted for structures and 3×3 shifted for energies, which are extrapolated from a Gaussian smearing of 0.2 eV. Each energy had a search for lower electronic states. rev-vdW-DF2's also tested for a magnet, and the other methods have spin only where it found one. Wavenumbers are with the slab held still, so by the reduced mass the stretch of a bond to one of its atoms is too low, by up to about half where that atom is much the lighter. Reactants and products are each at their lowest found, and apart, from runs that aren't among those timed here. For a metal complex that any cycle doses, a whole silane, H2, O2, O3 and N2O, that is only among the forms in which it lands from the gas. Atoms count as bonded within 1.22 times the sum of their covalent radii plus 0.1 Å, and hollows of different stacking aren't told apart.", "search": "The learned potential PET-MAD began 36 scans and 80 guesses with the bonds half made, and refined the lowest, which it also tried at 24 other places. Another learned potential climbed from 32 copies of the lowest tops. DFT tried 2 of the lowest paths, and a lower one may exist. Moves between sites and conformers are taken to be faster than the step. One calculator jumped between all these structures, which is the likely cause of any warning on its trajectory's energy.", "known_errors": ["Against 15 barriers of small molecules on Ru, Rh, Ir and NiAl, derived from measurements (three are those of functionals that match molecular beams, one of them RPBE), the mean absolute error was 0.41 eV (46% of the mean size) in rev-vdW-DF2, 0.50 (55%) in r²SCAN+rVV10, 0.35 (39%) in optB88-vdW and 0.16 (18%) in RPBE. On average rev-vdW-DF2 put the 7 from the gas 0.56 eV (77%) too low, the 5 splittings on the surface 0.29 eV (31%) too low and the 3 recombinations 0.28 eV (22%) too high. In rev-vdW-DF2, 29 differences between them of over 0.2 eV (0.87 on average) were 58% off, and 86% had the right sign. So rev-vdW-DF2 missed our pass mark (0.2 eV and 25%, with differences under 50% off and 85% right in sign). RPBE met it. Trends between faces are barely tested. No measured case had a halogen, a precursor or a large ligand, or was on Mo or a silicide.", "In all 26 whole reactions that were checked against tabulated enthalpies (of metal halides, carbonyls and RuO₄), all four methods put the way from the gaseous precursor to the film too far uphill, by a mean 1.6 to 1.9 eV a molecule (47% to 57% of the mean size). Their spread doesn't show this error, and how it's shared among the steps is unknown.", "A random 162 steps were searched again on PET-MAD alone, about three times as hard and from another seed. In rev-vdW-DF2 its top was over 0.1 eV lower (about 14% of a typical barrier) in 24, and that much higher in 11. Only 10 of the lower ones were converged saddles that lead to the products, and those were at most 0.5 eV lower.", "As a test of the program alone, VASP made r²SCAN+rVV10 single points on the same structures for 1099 steps of smaller fragments without spin. Its barriers differed from our DFT code's by a mean 0.004 eV (0.6% of their mean size), and by at most 0.03."], "outcome": "On the lowest proposed path DFT couldn't converge this step's saddle, so the barrier is only an estimate, which may be too high or too low. The top is no stationary point: DFT relaxed it with its reacting coordinates held where PET-MAD's path was highest, and with springs on any other bond within the adsorbate that was about to part. ", "reaction_energy_eV": {"rev-vdW-DF2": -1.03, "r²SCAN+rVV10": -1.19, "optB88-vdW": -1.07, "RPBE": -1.22, "range": "0.19 eV, 17% of their mean size (0.16 eV without RPBE)", "signs": "agree"}, "in_rev-vdW-DF2": {"apart": {"MoCl4*": "Mo to 3 Mo and 3 Si; Cl to 1 Si; Cl to 2 Mo (×2)", "SiI3*": "I to 2 Mo (×2); Si to 1 Si", "MoCl3*": "Mo to 3 Mo and 3 Si; Cl to 2 Mo (×2)", "SiClI3*": "Si to 1 Si; I to 2 Mo (×2)"}, "at_the_top": {"bonds_to_the_slab_Å": {"Mo1–Si(s)": [2.46, 2.54], "Mo1–Mo(s)": [2.84], "Cl2–Si(s)": [2.56], "Cl5–Mo(s)": [2.52, 2.64], "Si7–Mo(s)": [2.51], "I8–Si(s)": [2.65]}, "own_bonds_Å": {"Mo1–Cl2": 2.9, "Mo1–Cl3": 2.31, "Mo1–Cl4": 2.3, "Mo1–Cl5": 2.46, "I6–Si7": 2.52, "Si7–I8": 3.01, "Si7–I9": 2.53}, "bader_charge_e": -1.29, "bader_charges_e": {"Mo1": 1.07, "Cl2": -0.61, "Cl3": -0.48, "Cl4": -0.48, "Cl5": -0.55, "I6": -0.38, "Si7": 0.79, "I8": -0.29, "I9": -0.37}, "work_function_eV": {"clean": 4.94, "with_it": 5.31}, "d_band_centre_of_the_bonded_atoms_when_clean_eV": -0.32, "moment_of_the_cell_μB": 0.45, "largest_move_of_a_slab_atom_Å": 0.17, "wavenumbers_cm-1": "111i 42i 17 20 36 41 50 53 59 72 75 81 87 93 100 119 124 133 143 158 191 229 266 307 338 353 355", "structure_Å": "Mo1 0.00 0.00 1.79; Cl2 -1.35 -2.56 1.61; Cl3 -1.73 0.52 3.22; Cl4 1.64 0.95 3.10; Cl5 1.71 -1.68 1.21; I6 -4.58 -3.93 2.86; Si7 -2.85 -5.23 1.58; I8 -4.44 -7.65 2.39; I9 -1.13 -5.88 3.32; Mo(s) 0.58 -0.62 -0.92; Si(s) -1.57 0.69 0.02; Si(s) 0.61 1.83 0.13; Si(s) -0.91 -2.96 -0.88; Mo(s) 1.91 -2.94 -0.95; Mo(s) -2.37 -5.36 -0.88; Si(s) -4.59 -8.87 0.04"}}, "notes": ["Whatever has over nine atoms other than H, or touched its own image, is in a wider cell than the rest. Each energy is taken against its own cell's clean slab.", "Past the top further bonds part, to give MoCl3* + SiClI2* + I*, so the path doesn't end at the equation's products, and any backward rate follows only from detailed balance."], "doubts": ["Some of these results are doubtful; see the notes after them."], "notes_on_the_results": {"doubts": ["MoCl4* is 0.79 eV higher in rev-vdW-DF2 in the lowest pose found with no bond past the usual limit."]}, "run_times": ["a search for a fragment's poses with the learned potential PET-MAD (95 atoms): 2,242 s on 16 vCPUs (Intel Xeon).", "a search for a step's saddles with the learned potential PET-MAD (99 atoms): 4,695 s on 16 vCPUs (AMD EPYC).", "rev-vdW-DF2 search for a saddle and its ends in our DFT code, with the learned potential PET-MAD choosing the steps (99 atoms): 19,807 s on 16 vCPUs (Intel Xeon).", "rev-vdW-DF2 relaxation of a slab in our DFT code (90 atoms): 49 s on 16 vCPUs (AMD EPYC).", "rev-vdW-DF2 single point on a slab in our DFT code, with a search for lower electronic states, 3 runs (90 to 99 atoms): 79 to 1,020 s each on 16 vCPUs (AMD EPYC, Intel Xeon).", "r²SCAN+rVV10 single point on a slab in our DFT code, with a search for lower electronic states, 2 runs (90 to 99 atoms): 182 to 706 s each on 16 vCPUs (AMD EPYC).", "optB88-vdW single point on a slab in our DFT code, with a search for lower electronic states, 2 runs (90 to 99 atoms): 248 to 465 s each on 16 vCPUs (AMD EPYC, Intel Xeon).", "RPBE single point on a slab in our DFT code, with a search for lower electronic states, 2 runs (90 to 99 atoms): 86 to 530 s each on 16 vCPUs (AMD EPYC, Intel Xeon).", "searches for saddles and their ends with a learned potential, and not DFT (99 atoms): 39 s on one shared H100.", "rev-vdW-DF2 force constants of an adsorbate by finite differences in our DFT code, 2 runs (99 atoms): 747 to 1,109 s each on 16 vCPUs (AMD EPYC)."]}